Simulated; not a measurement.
{"material": "amorphous Ti₀.₈Hf₀.₂O₁.₄₅N₀.₃₆ on GaN", "family": "amorphous insulators on GaN and silicon carbide", "design": {"channel": "GaN", "host": "Ti", "guest": "Hf", "share": 0.2, "nitrogen": 0.2}, "what": "one periodic stack of amorphous Ti₀.₈Hf₀.₂O₁.₄₅N₀.₃₆ and GaN(0001), with two interfaces", "formula": "Ga120Hf8Ti32H18N136O65", "method": "Quenched from the melt with the learned potential PET-MAD, and partly relaxed in r²SCAN with the channel's inner planes held. The barriers use this stack's line-up, HSE06 edges for the channel, and dielectric-dependent PBE0 edges for the vibrating glass. The channel is two mirrored halves, whose backs are capped with hydrogen and face each other across a gap.", "check_against_measurements": {"summary": "Barriers for holes were compared with 18 photoemission values from three groups, mostly of simple oxides on GaN. A change of insulator within one group's values was 0.63 eV off, against 1.03 eV for predicting no change, but among the metal oxides alone it was hardly better than predicting no change. Barriers for electrons failed the same check (1.6 eV off, no better than no change), and oxynitrides, the interface's own dipole and the other properties are unchecked.", "properties": {"barrier for holes": {"bar": "missed, with an error in a change of 0.63 eV, where 0.5 was allowed and predicting no change gives 1.03", "least_change_taken_as_resolved": "0.65 eV"}}, "failed": {"barrier for electrons": "an error in a change of 1.63 eV, against a bar of 0.50 and 1.60 for predicting no change"}}, "known_limit": "Against 12 measured cases on GaN and SiC, ten of this method's conduction edges were within about 0.8 eV, as often high as low. MgO's was about 3 eV too low, and that of an oxide of Al and Ti 1.5 eV too high. So a change in the barrier for electrons between insulators was no better than predicting none.", "caveats": ["By our own rule, a cell is partly crystallised if its cations' strongest Bragg peak is over half a perfect crystal's. Glassy ones have 0.15 to 0.4 of it, and some lie between.", "The hybrid's gaps of these glasses can miss those of real films by about 2 eV either way. Silica's is 9.9 eV against a measured 8.9 (Afanas'ev and Stesmans, 2000), and MgO's barriers on GaN are 2.3 eV for holes and 0.1 for electrons, against a measured 1.2 and 2.8 (Supardan and colleagues, 2019)."], "against_photoemission": "This very pair wasn't compared. In the check's TiO₂ on GaN, the insulator's conduction edge over the channel's valence edge is 0.53 eV above one group's measured value, and the barrier for holes is 0.34 eV above one group's measured value. Nitrogen moves the valence edge, and this design may miss by another amount.", "quench_ps": 13.8, "partly_crystallised": false, "strongest_bragg_peak_of_the_cations": 0.223, "barriers_ev": {"electrons": 0.494, "holes": 0.164}, "r2scan_gap_at_one_k_point_ev": 1.868, "largest_force_left_ev_angstrom": 0.131, "structure_from_learned_potential": {"lattice_angstrom": [[9.567, 5.524, 0.0], [-9.567, 5.524, 0.0], [0.0, 0.0, 44.384]], "sites_fractional": [["Ga", 0.0065, 0.5088, 0.6311], ["Ga", 0.1705, 0.8365, 0.6308], ["Ga", 0.0033, 0.0013, 0.6308], ["Ga", 0.165, 0.3321, 0.6323], ["Ga", 0.3378, 0.6743, 0.6342], ["Ga", 0.3339, 0.1702, 0.633], ["Ga", 0.4936, 0.4985, 0.6355], ["Ga", 0.6659, 0.8369, 0.6306], ["Ga", 0.4968, 0.0021, 0.633], ["Ga", 0.6649, 0.3374, 0.6329], ["Ga", 0.8311, 0.6679, 0.6341], ["Ga", 0.8334, 0.1686, 0.6246], ["N", 0.1735, 0.672, 0.6164], ["N", 0.3351, 0.0063, 0.6169], ["N", 0.1672, 0.1671, 0.6168], ["N", 0.3309, 0.5024, 0.6193], ["N", 0.5016, 0.8384, 0.6171], ["N", 0.4994, 0.3379, 0.6182], ["N", 0.6623, 0.6656, 0.6195], ["N", 0.8362, 0.0025, 0.6167], ["N", 0.6663, 0.1704, 0.6184], ["N", 0.834, 0.5027, 0.6192], ["N", 0.9982, 0.8312, 0.6182], ["N", 0.0, 0.3369, 0.6177], ["Ga", 0.1688, 0.668, 0.5732], ["Ga", 0.3335, 0.0011, 0.5735], ["Ga", 0.1676, 0.1667, 0.5734], ["Ga", 0.3339, 0.5011, 0.5746], ["Ga", 0.4992, 0.8335, 0.5736], ["Ga", 0.4991, 0.3341, 0.5742], ["Ga", 0.6655, 0.6652, 0.5745], ["Ga", 0.8338, 0.9988, 0.5723], ["Ga", 0.6643, 0.1668, 0.5732], ["Ga", 0.8333, 0.5006, 0.5743], ["Ga", 0.9998, 0.8323, 0.5738], ["Ga", 0.0021, 0.3355, 0.5728], ["N", 0.0, 0.5, 0.5592], ["N", 0.1667, 0.8333, 0.5592], ["N", 0.0, 0.0, 0.5592], ["N", 0.1667, 0.3333, 0.5592], ["N", 0.3333, 0.6667, 0.5592], ["N", 0.3333, 0.1667, 0.5592], ["N", 0.5, 0.5, 0.5592], ["N", 0.6667, 0.8333, 0.5592], ["N", 0.5, 0.0, 0.5592], ["N", 0.6667, 0.3333, 0.5592], ["N", 0.8333, 0.6667, 0.5592], ["N", 0.8333, 0.1667, 0.5592], ["Ga", 0.0, 0.5, 0.5151], ["Ga", 0.1667, 0.8333, 0.5151], ["Ga", 0.0, 0.0, 0.5151], ["Ga", 0.1667, 0.3333, 0.5151], ["Ga", 0.3333, 0.6667, 0.5151], ["Ga", 0.3333, 0.1667, 0.5151], ["Ga", 0.5, 0.5, 0.5151], ["Ga", 0.6667, 0.8333, 0.5151], ["Ga", 0.5, 0.0, 0.5151], ["Ga", 0.6667, 0.3333, 0.5151], ["Ga", 0.8333, 0.6667, 0.5151], ["Ga", 0.8333, 0.1667, 0.5151], ["N", 0.1667, 0.6667, 0.5007], ["N", 0.3333, 1.0, 0.5007], ["N", 0.1667, 0.1667, 0.5007], ["N", 0.3333, 0.5, 0.5007], ["N", 0.5, 0.8333, 0.5007], ["N", 0.5, 0.3333, 0.5007], ["N", 0.6667, 0.6667, 0.5007], ["N", 0.8333, 1.0, 0.5007], ["N", 0.6667, 0.1667, 0.5007], ["N", 0.8333, 0.5, 0.5007], ["N", 0.0, 0.8333, 0.5007], ["N", 1.0, 0.3333, 0.5007], ["Ga", 0.1667, 0.6667, 0.4566], ["Ga", 0.3333, 1.0, 0.4566], ["Ga", 0.1667, 0.1667, 0.4566], ["Ga", 0.3333, 0.5, 0.4566], ["Ga", 0.5, 0.8333, 0.4566], ["Ga", 0.5, 0.3333, 0.4566], ["Ga", 0.6667, 0.6667, 0.4566], ["Ga", 0.8333, 1.0, 0.4566], ["Ga", 0.6667, 0.1667, 0.4566], ["Ga", 0.8333, 0.5, 0.4566], ["Ga", 0.0, 0.8333, 0.4566], ["Ga", 1.0, 0.3333, 0.4566], ["N", 0.0, 0.5, 0.4422], ["N", 0.1667, 0.8333, 0.4422], ["N", 0.0, 0.0, 0.4422], ["N", 0.1667, 0.3333, 0.4422], ["N", 0.3333, 0.6667, 0.4422], ["N", 0.3333, 0.1667, 0.4422], ["N", 0.5, 0.5, 0.4422], ["N", 0.6667, 0.8333, 0.4422], ["N", 0.5, 0.0, 0.4422], ["N", 0.6667, 0.3333, 0.4422], ["N", 0.8333, 0.6667, 0.4422], ["N", 0.8333, 0.1667, 0.4422], ["Ga", 0.0, 0.5, 0.3981], ["Ga", 0.1667, 0.8333, 0.3981], ["Ga", 0.0, 0.0, 0.3981], ["Ga", 0.1667, 0.3333, 0.3981], ["Ga", 0.3333, 0.6667, 0.3981], ["Ga", 0.3333, 0.1667, 0.3981], ["Ga", 0.5, 0.5, 0.3981], ["Ga", 0.6667, 0.8333, 0.3981], ["Ga", 0.5, 0.0, 0.3981], ["Ga", 0.6667, 0.3333, 0.3981], ["Ga", 0.8333, 0.6667, 0.3981], ["Ga", 0.8333, 0.1667, 0.3981], ["N", 0.1667, 0.6667, 0.3837], ["N", 0.3333, 1.0, 0.3837], ["N", 0.1667, 0.1667, 0.3837], ["N", 0.3333, 0.5, 0.3837], ["N", 0.5, 0.8333, 0.3837], ["N", 0.5, 0.3333, 0.3837], ["N", 0.6667, 0.6667, 0.3837], ["N", 0.8333, 1.0, 0.3837], ["N", 0.6667, 0.1667, 0.3837], ["N", 0.8333, 0.5, 0.3837], ["N", 0.0, 0.8333, 0.3837], ["N", 1.0, 0.3333, 0.3837], ["H", 0.3333, 1.0, 0.3607], ["H", 0.1667, 0.1667, 0.3607], ["H", 0.3333, 0.5, 0.3607], ["H", 0.5, 0.8333, 0.3607], ["H", 0.6667, 0.6667, 0.3607], ["H", 0.6667, 0.1667, 0.3607], ["H", 0.8333, 0.5, 0.3607], ["H", 0.0, 0.8333, 0.3607], ["H", 1.0, 0.3333, 0.3607], ["Ga", 0.9999, 0.4993, 0.997], ["Ga", 0.1622, 0.8298, 0.999], ["Ga", 0.9929, 0.9944, 0.0003], ["Ga", 0.163, 0.3267, 0.0012], ["Ga", 0.3277, 0.6584, 0.0014], ["Ga", 0.3311, 0.1645, 0.0009], ["Ga", 0.4981, 0.4943, 0.0013], ["Ga", 0.6601, 0.8274, 0.9987], ["Ga", 0.4926, 0.9948, 0.0011], ["Ga", 0.6648, 0.334, 0.9986], ["Ga", 0.829, 0.6633, 0.999], ["Ga", 0.8291, 0.1633, 0.0016], ["N", 0.1638, 0.665, 0.0141], ["N", 0.3274, 0.9957, 0.0142], ["N", 0.1607, 0.1596, 0.0146], ["N", 0.3293, 0.492, 0.0157], ["N", 0.4949, 0.8287, 0.0145], ["N", 0.4988, 0.3291, 0.0154], ["N", 0.664, 0.6642, 0.0148], ["N", 0.8268, 0.9943, 0.0149], ["N", 0.6603, 0.1647, 0.0138], ["N", 0.834, 0.4983, 0.0135], ["N", 0.9969, 0.83, 0.0139], ["N", 0.9976, 0.3325, 0.0137], ["Ga", 0.1659, 0.6663, 0.0581], ["Ga", 0.3323, 0.9991, 0.0585], ["Ga", 0.1658, 0.1657, 0.0586], ["Ga", 0.3331, 0.4989, 0.0591], ["Ga", 0.5001, 0.8327, 0.0585], ["Ga", 0.5005, 0.333, 0.0587], ["Ga", 0.6669, 0.6668, 0.0584], ["Ga", 0.8325, 0.9988, 0.0586], ["Ga", 0.6657, 0.1672, 0.0582], ["Ga", 0.8339, 0.4999, 0.0576], ["Ga", 0.9997, 0.8327, 0.0581], ["Ga", 0.0, 0.3342, 0.0581], ["N", 0.0, 0.5, 0.0729], ["N", 0.1667, 0.8333, 0.0729], ["N", 0.0, 0.0, 0.0729], ["N", 0.1667, 0.3333, 0.0729], ["N", 0.3333, 0.6667, 0.0729], ["N", 0.3333, 0.1667, 0.0729], ["N", 0.5, 0.5, 0.0729], ["N", 0.6667, 0.8333, 0.0729], ["N", 0.5, 0.0, 0.0729], ["N", 0.6667, 0.3333, 0.0729], ["N", 0.8333, 0.6667, 0.0729], ["N", 0.8333, 0.1667, 0.0729], ["Ga", 0.0, 0.5, 0.117], ["Ga", 0.1667, 0.8333, 0.117], ["Ga", 0.0, 0.0, 0.117], ["Ga", 0.1667, 0.3333, 0.117], ["Ga", 0.3333, 0.6667, 0.117], ["Ga", 0.3333, 0.1667, 0.117], ["Ga", 0.5, 0.5, 0.117], ["Ga", 0.6667, 0.8333, 0.117], ["Ga", 0.5, 0.0, 0.117], ["Ga", 0.6667, 0.3333, 0.117], ["Ga", 0.8333, 0.6667, 0.117], ["Ga", 0.8333, 0.1667, 0.117], ["N", 0.1667, 0.6667, 0.1315], ["N", 0.3333, 1.0, 0.1315], ["N", 0.1667, 0.1667, 0.1315], ["N", 0.3333, 0.5, 0.1315], ["N", 0.5, 0.8333, 0.1315], ["N", 0.5, 0.3333, 0.1315], ["N", 0.6667, 0.6667, 0.1315], ["N", 0.8333, 1.0, 0.1315], ["N", 0.6667, 0.1667, 0.1315], ["N", 0.8333, 0.5, 0.1315], ["N", 0.0, 0.8333, 0.1315], ["N", 1.0, 0.3333, 0.1315], ["Ga", 0.1667, 0.6667, 0.1755], ["Ga", 0.3333, 1.0, 0.1755], ["Ga", 0.1667, 0.1667, 0.1755], ["Ga", 0.3333, 0.5, 0.1755], ["Ga", 0.5, 0.8333, 0.1755], ["Ga", 0.5, 0.3333, 0.1755], ["Ga", 0.6667, 0.6667, 0.1755], ["Ga", 0.8333, 1.0, 0.1755], ["Ga", 0.6667, 0.1667, 0.1755], ["Ga", 0.8333, 0.5, 0.1755], ["Ga", 0.0, 0.8333, 0.1755], ["Ga", 1.0, 0.3333, 0.1755], ["N", 0.0, 0.5, 0.19], ["N", 0.1667, 0.8333, 0.19], ["N", 0.0, 0.0, 0.19], ["N", 0.1667, 0.3333, 0.19], ["N", 0.3333, 0.6667, 0.19], ["N", 0.3333, 0.1667, 0.19], ["N", 0.5, 0.5, 0.19], ["N", 0.6667, 0.8333, 0.19], ["N", 0.5, 0.0, 0.19], ["N", 0.6667, 0.3333, 0.19], ["N", 0.8333, 0.6667, 0.19], ["N", 0.8333, 0.1667, 0.19], ["Ga", 0.0, 0.5, 0.2341], ["Ga", 0.1667, 0.8333, 0.2341], ["Ga", 0.0, 0.0, 0.2341], ["Ga", 0.1667, 0.3333, 0.2341], ["Ga", 0.3333, 0.6667, 0.2341], ["Ga", 0.3333, 0.1667, 0.2341], ["Ga", 0.5, 0.5, 0.2341], ["Ga", 0.6667, 0.8333, 0.2341], ["Ga", 0.5, 0.0, 0.2341], ["Ga", 0.6667, 0.3333, 0.2341], ["Ga", 0.8333, 0.6667, 0.2341], ["Ga", 0.8333, 0.1667, 0.2341], ["N", 0.1667, 0.6667, 0.2485], ["N", 0.3333, 1.0, 0.2485], ["N", 0.1667, 0.1667, 0.2485], ["N", 0.3333, 0.5, 0.2485], ["N", 0.5, 0.8333, 0.2485], ["N", 0.5, 0.3333, 0.2485], ["N", 0.6667, 0.6667, 0.2485], ["N", 0.8333, 1.0, 0.2485], ["N", 0.6667, 0.1667, 0.2485], ["N", 0.8333, 0.5, 0.2485], ["N", 0.0, 0.8333, 0.2485], ["N", 1.0, 0.3333, 0.2485], ["H", 0.3333, 1.0, 0.2715], ["H", 0.1667, 0.1667, 0.2715], ["H", 0.3333, 0.5, 0.2715], ["H", 0.5, 0.8333, 0.2715], ["H", 0.6667, 0.6667, 0.2715], ["H", 0.6667, 0.1667, 0.2715], ["H", 0.8333, 0.5, 0.2715], ["H", 0.0, 0.8333, 0.2715], ["H", 1.0, 0.3333, 0.2715], ["Ti", 0.1668, 0.4537, 0.7566], ["Ti", 0.2456, 0.0064, 0.8177], ["Ti", 0.3217, 0.9036, 0.9304], ["O", 0.3341, 0.1798, 0.9599], ["O", 0.8093, 0.1466, 0.9608], ["Ti", 0.537, 0.8783, 0.6949], ["Ti", 0.5733, 0.6291, 0.8685], ["O", 0.9867, 0.74, 0.7777], ["Ti", 0.5207, 0.4773, 0.7644], ["N", 0.839, 0.55, 0.9068], ["O", 0.2144, 0.5386, 0.717], ["O", 0.4295, 0.0621, 0.8144], ["O", 0.3796, 0.8691, 0.8547], ["N", 0.9938, 0.2844, 0.914], ["Ti", 0.7425, 0.9988, 0.8717], ["O", 0.4767, 0.9791, 0.958], ["O", 0.8361, 0.455, 0.733], ["N", 0.3745, 0.7019, 0.6773], ["O", 0.6239, 0.6475, 0.9094], ["O", 0.1312, 0.8233, 0.8303], ["O", 0.3163, 0.6137, 0.961], ["Ti", 0.2874, 0.4932, 0.829], ["O", 0.626, 0.053, 0.8945], ["O", 0.1375, 0.5861, 0.7717], ["O", 0.0278, 0.6825, 0.7165], ["O", 0.9012, 0.1633, 0.8008], ["O", 0.8575, 0.0371, 0.7161], ["O", 0.1532, 0.3034, 0.9582], ["O", 0.2179, 0.4073, 0.7935], ["O", 0.3955, 0.5446, 0.7503], ["O", 0.9146, 0.5653, 0.8409], ["Ti", 0.8408, 0.8855, 0.6968], ["Ti", 0.8306, 0.6162, 0.7136], ["O", 0.8146, 0.6804, 0.6759], ["Ti", 0.892, 0.1083, 0.7551], ["O", 0.6542, 0.6737, 0.7758], ["Ti", 0.821, 0.8312, 0.9354], ["Ti", 0.1751, 0.6708, 0.6965], ["O", 0.8485, 0.4233, 0.7958], ["Ti", 0.7198, 0.3767, 0.7623], ["O", 0.0088, 0.0443, 0.7649], ["Ti", 0.3164, 0.2848, 0.8711], ["O", 0.115, 0.7426, 0.8969], ["O", 0.4682, 0.1575, 0.7248], ["O", 0.9952, 0.2966, 0.7496], ["Hf", 0.8547, 0.8254, 0.7783], ["N", 0.4934, 0.0021, 0.6755], ["Hf", 0.4488, 0.0145, 0.7639], ["N", 0.6398, 0.8171, 0.9551], ["N", 0.6501, 0.8228, 0.8559], ["O", 0.5621, 0.728, 0.7174], ["Hf", 0.7665, 0.223, 0.8158], ["O", 0.4607, 0.3399, 0.9035], ["O", 0.6727, 0.3698, 0.9575], ["Hf", 0.5398, 0.7692, 0.764], ["Hf", 0.6604, 0.0046, 0.9376], ["Hf", 0.9196, 0.6976, 0.8739], ["N", 0.2453, 0.9873, 0.7738], ["Ti", 0.7206, 0.4678, 0.8307], ["O", 0.1829, 0.1362, 0.8075], ["Ti", 0.4695, 0.6218, 0.9396], ["O", 0.9273, 0.1061, 0.8603], ["O", 0.3755, 0.0309, 0.9027], ["N", 0.2889, 0.861, 0.7277], ["O", 0.202, 0.8416, 0.6716], ["O", 0.6901, 0.8786, 0.6717], ["Hf", 0.0537, 0.6339, 0.8068], ["Ti", 0.011, 0.1107, 0.8229], ["Ti", 0.2556, 0.7014, 0.8774], ["O", 0.7405, 0.9294, 0.771], ["O", 0.1599, 0.8295, 0.956], ["Ti", 0.9929, 0.6519, 0.9345], ["O", 0.643, 0.4532, 0.7925], ["Ti", 0.0314, 0.3334, 0.8725], ["N", 0.8315, 0.6727, 0.9557], ["O", 0.2186, 0.2617, 0.7293], ["O", 0.4678, 0.8732, 0.7904], ["Ti", 0.3482, 0.3165, 0.9358], ["O", 0.9257, 0.9241, 0.8192], ["N", 0.4967, 0.4877, 0.9584], ["O", 0.3238, 0.1361, 0.8554], ["O", 0.1853, 0.1911, 0.9079], ["O", 0.6441, 0.3453, 0.6743], ["N", 0.1714, 0.3133, 0.8516], ["O", 0.0557, 0.5456, 0.6706], ["O", 0.3951, 0.6516, 0.8628], ["Ti", 0.1648, 0.1649, 0.6941], ["O", 0.9186, 0.8382, 0.9021], ["Ti", 0.4951, 0.813, 0.833], ["O", 0.9628, 0.9849, 0.958], ["Ti", 0.4001, 0.5741, 0.7037], ["O", 0.1358, 0.5164, 0.8921], ["N", 0.3305, 0.1733, 0.6764], ["Ti", 0.6829, 0.5023, 0.9329], ["O", 0.1402, 0.2873, 0.672], ["O", 0.3932, 0.292, 0.7716], ["N", 0.7189, 0.6101, 0.8525], ["O", 0.9996, 0.9915, 0.6731], ["O", 0.1769, 0.5846, 0.8345], ["Hf", 0.4888, 0.0837, 0.8624], ["Ti", 0.0264, 0.1531, 0.9293], ["O", 0.361, 0.7757, 0.9124], ["Ti", 0.1425, 0.4592, 0.9329], ["N", 0.8655, 0.7868, 0.7301], ["Ti", 0.5087, 0.3145, 0.6997], ["O", 0.8935, 0.3192, 0.8499], ["O", 0.1598, 0.0099, 0.7213], ["O", 0.8155, 0.9942, 0.9124], ["O", 0.326, 0.4789, 0.9164], ["N", 0.0292, 0.5225, 0.9538], ["O", 0.4355, 0.4504, 0.8491], ["O", 0.462, 0.4758, 0.6784], ["N", 0.6128, 0.4601, 0.7313], ["O", 0.6408, 0.0384, 0.8382], ["Ti", 0.1195, 0.8485, 0.742], ["O", 0.638, 0.2836, 0.8443], ["Ti", 0.3368, 0.9992, 0.6961], ["Ti", 0.2224, 0.1461, 0.7628], ["O", 0.5491, 0.9351, 0.7354], ["O", 0.4521, 0.6589, 0.808], ["O", 0.6546, 0.187, 0.7731]]}, "structure_after_r2scan": {"lattice_angstrom": [[9.567, 5.524, 0.0], [-9.567, 5.524, 0.0], [0.0, 0.0, 44.384]], "sites_fractional": [["Ga", 0.0078, 0.5077, 0.6316], ["Ga", 0.1722, 0.8352, 0.6313], ["Ga", 0.0053, 0.0006, 0.631], ["Ga", 0.1663, 0.3304, 0.6331], ["Ga", 0.3392, 0.6727, 0.6345], ["Ga", 0.3354, 0.1692, 0.6333], ["Ga", 0.4951, 0.4979, 0.6357], ["Ga", 0.6675, 0.837, 0.6313], ["Ga", 0.4988, 0.0011, 0.6333], ["Ga", 0.6664, 0.3371, 0.6333], ["Ga", 0.8329, 0.668, 0.6337], ["Ga", 0.8349, 0.1681, 0.6253], ["N", 0.1746, 0.671, 0.6166], ["N", 0.3364, 0.005, 0.6171], ["N", 0.1688, 0.1665, 0.6169], ["N", 0.332, 0.5009, 0.6194], ["N", 0.5032, 0.8376, 0.6173], ["N", 0.501, 0.3374, 0.6183], ["N", 0.6638, 0.6659, 0.6195], ["N", 0.8379, 0.0021, 0.617], ["N", 0.6679, 0.1704, 0.6184], ["N", 0.8356, 0.5022, 0.6191], ["N", 0.0007, 0.8311, 0.618], ["N", 0.0019, 0.3361, 0.6179], ["Ga", 0.169, 0.668, 0.5735], ["Ga", 0.3336, 0.001, 0.5738], ["Ga", 0.1678, 0.1668, 0.5736], ["Ga", 0.3338, 0.5009, 0.5749], ["Ga", 0.4994, 0.8334, 0.5738], ["Ga", 0.4993, 0.3341, 0.5744], ["Ga", 0.6654, 0.6653, 0.5747], ["Ga", 0.834, 0.9988, 0.5727], ["Ga", 0.6646, 0.1669, 0.5734], ["Ga", 0.8335, 0.5006, 0.5744], ["Ga", 0.0003, 0.8323, 0.5739], ["Ga", 0.0024, 0.3355, 0.5732], ["N", 0.0, 0.5, 0.5592], ["N", 0.1667, 0.8333, 0.5592], ["N", 0.0, 0.0, 0.5592], ["N", 0.1667, 0.3333, 0.5592], ["N", 0.3333, 0.6667, 0.5592], ["N", 0.3333, 0.1667, 0.5592], ["N", 0.5, 0.5, 0.5592], ["N", 0.6667, 0.8333, 0.5592], ["N", 0.5, 0.0, 0.5592], ["N", 0.6667, 0.3333, 0.5592], ["N", 0.8333, 0.6667, 0.5592], ["N", 0.8333, 0.1667, 0.5592], ["Ga", 0.0, 0.5, 0.5151], ["Ga", 0.1667, 0.8333, 0.5151], ["Ga", 0.0, 0.0, 0.5151], ["Ga", 0.1667, 0.3333, 0.5151], ["Ga", 0.3333, 0.6667, 0.5151], ["Ga", 0.3333, 0.1667, 0.5151], ["Ga", 0.5, 0.5, 0.5151], ["Ga", 0.6667, 0.8333, 0.5151], ["Ga", 0.5, 0.0, 0.5151], ["Ga", 0.6667, 0.3333, 0.5151], ["Ga", 0.8333, 0.6667, 0.5151], ["Ga", 0.8333, 0.1667, 0.5151], ["N", 0.1667, 0.6667, 0.5007], ["N", 0.3333, 1.0, 0.5007], ["N", 0.1667, 0.1667, 0.5007], ["N", 0.3333, 0.5, 0.5007], ["N", 0.5, 0.8333, 0.5007], ["N", 0.5, 0.3333, 0.5007], ["N", 0.6667, 0.6667, 0.5007], ["N", 0.8333, 1.0, 0.5007], ["N", 0.6667, 0.1667, 0.5007], ["N", 0.8333, 0.5, 0.5007], ["N", 0.0, 0.8333, 0.5007], ["N", 1.0, 0.3333, 0.5007], ["Ga", 0.1667, 0.6667, 0.4566], ["Ga", 0.3333, 1.0, 0.4566], ["Ga", 0.1667, 0.1667, 0.4566], ["Ga", 0.3333, 0.5, 0.4566], ["Ga", 0.5, 0.8333, 0.4566], ["Ga", 0.5, 0.3333, 0.4566], ["Ga", 0.6667, 0.6667, 0.4566], ["Ga", 0.8333, 1.0, 0.4566], ["Ga", 0.6667, 0.1667, 0.4566], ["Ga", 0.8333, 0.5, 0.4566], ["Ga", 0.0, 0.8333, 0.4566], ["Ga", 1.0, 0.3333, 0.4566], ["N", 0.0, 0.5, 0.4422], ["N", 0.1667, 0.8333, 0.4422], ["N", 0.0, 0.0, 0.4422], ["N", 0.1667, 0.3333, 0.4422], ["N", 0.3333, 0.6667, 0.4422], ["N", 0.3333, 0.1667, 0.4422], ["N", 0.5, 0.5, 0.4422], ["N", 0.6667, 0.8333, 0.4422], ["N", 0.5, 0.0, 0.4422], ["N", 0.6667, 0.3333, 0.4422], ["N", 0.8333, 0.6667, 0.4422], ["N", 0.8333, 0.1667, 0.4422], ["Ga", 0.0, 0.5, 0.3981], ["Ga", 0.1667, 0.8333, 0.3981], ["Ga", 0.0, 0.0, 0.3981], ["Ga", 0.1667, 0.3333, 0.3981], ["Ga", 0.3333, 0.6667, 0.3981], ["Ga", 0.3333, 0.1667, 0.3981], ["Ga", 0.5, 0.5, 0.3981], ["Ga", 0.6667, 0.8333, 0.3981], ["Ga", 0.5, 0.0, 0.3981], ["Ga", 0.6667, 0.3333, 0.3981], ["Ga", 0.8333, 0.6667, 0.3981], ["Ga", 0.8333, 0.1667, 0.3981], ["N", 0.1667, 0.6667, 0.3837], ["N", 0.3333, 1.0, 0.3837], ["N", 0.1667, 0.1667, 0.3837], ["N", 0.3333, 0.5, 0.3837], ["N", 0.5, 0.8333, 0.3837], ["N", 0.5, 0.3333, 0.3837], ["N", 0.6667, 0.6667, 0.3837], ["N", 0.8333, 1.0, 0.3837], ["N", 0.6667, 0.1667, 0.3837], ["N", 0.8333, 0.5, 0.3837], ["N", 0.0, 0.8333, 0.3837], ["N", 1.0, 0.3333, 0.3837], ["H", 0.3333, 1.0, 0.3607], ["H", 0.1667, 0.1667, 0.3607], ["H", 0.3333, 0.5, 0.3607], ["H", 0.5, 0.8333, 0.3607], ["H", 0.6667, 0.6667, 0.3607], ["H", 0.6667, 0.1667, 0.3607], ["H", 0.8333, 0.5, 0.3607], ["H", 0.0, 0.8333, 0.3607], ["H", 1.0, 0.3333, 0.3607], ["Ga", 0.0019, 0.5008, 0.9971], ["Ga", 0.1652, 0.8323, 0.9989], ["Ga", 0.9945, 0.9962, 0.9997], ["Ga", 0.1652, 0.3281, 0.0014], ["Ga", 0.3297, 0.6601, 0.001], ["Ga", 0.3337, 0.1669, 0.0011], ["Ga", 0.5013, 0.4973, 0.0014], ["Ga", 0.6626, 0.8295, 0.9983], ["Ga", 0.4945, 0.9967, 0.0004], ["Ga", 0.6673, 0.3365, 0.9979], ["Ga", 0.8316, 0.6655, 0.9981], ["Ga", 0.829, 0.1646, 0.0012], ["N", 0.1661, 0.6666, 0.014], ["N", 0.3299, 0.9977, 0.0142], ["N", 0.1623, 0.1608, 0.0146], ["N", 0.3314, 0.494, 0.0155], ["N", 0.4966, 0.8302, 0.0141], ["N", 0.5018, 0.3318, 0.0153], ["N", 0.6675, 0.6669, 0.0146], ["N", 0.8291, 0.9966, 0.0146], ["N", 0.6611, 0.1668, 0.0138], ["N", 0.836, 0.5005, 0.0132], ["N", 0.9991, 0.8322, 0.0135], ["N", 0.999, 0.3331, 0.0136], ["Ga", 0.1662, 0.6666, 0.058], ["Ga", 0.3326, 0.9993, 0.0583], ["Ga", 0.1658, 0.1655, 0.0586], ["Ga", 0.3334, 0.4992, 0.059], ["Ga", 0.5001, 0.8329, 0.0582], ["Ga", 0.5011, 0.3334, 0.0586], ["Ga", 0.6676, 0.6674, 0.0582], ["Ga", 0.8325, 0.9989, 0.0583], ["Ga", 0.6654, 0.1674, 0.058], ["Ga", 0.8339, 0.5003, 0.0574], ["Ga", 0.9997, 0.8329, 0.0578], ["Ga", 0.9999, 0.3342, 0.058], ["N", 0.0, 0.5, 0.0729], ["N", 0.1667, 0.8333, 0.0729], ["N", 0.0, 0.0, 0.0729], ["N", 0.1667, 0.3333, 0.0729], ["N", 0.3333, 0.6667, 0.0729], ["N", 0.3333, 0.1667, 0.0729], ["N", 0.5, 0.5, 0.0729], ["N", 0.6667, 0.8333, 0.0729], ["N", 0.5, 0.0, 0.0729], ["N", 0.6667, 0.3333, 0.0729], ["N", 0.8333, 0.6667, 0.0729], ["N", 0.8333, 0.1667, 0.0729], ["Ga", 0.0, 0.5, 0.117], ["Ga", 0.1667, 0.8333, 0.117], ["Ga", 0.0, 0.0, 0.117], ["Ga", 0.1667, 0.3333, 0.117], ["Ga", 0.3333, 0.6667, 0.117], ["Ga", 0.3333, 0.1667, 0.117], ["Ga", 0.5, 0.5, 0.117], ["Ga", 0.6667, 0.8333, 0.117], ["Ga", 0.5, 0.0, 0.117], ["Ga", 0.6667, 0.3333, 0.117], ["Ga", 0.8333, 0.6667, 0.117], ["Ga", 0.8333, 0.1667, 0.117], ["N", 0.1667, 0.6667, 0.1315], ["N", 0.3333, 1.0, 0.1315], ["N", 0.1667, 0.1667, 0.1315], ["N", 0.3333, 0.5, 0.1315], ["N", 0.5, 0.8333, 0.1315], ["N", 0.5, 0.3333, 0.1315], ["N", 0.6667, 0.6667, 0.1315], ["N", 0.8333, 1.0, 0.1315], ["N", 0.6667, 0.1667, 0.1315], ["N", 0.8333, 0.5, 0.1315], ["N", 0.0, 0.8333, 0.1315], ["N", 1.0, 0.3333, 0.1315], ["Ga", 0.1667, 0.6667, 0.1755], ["Ga", 0.3333, 1.0, 0.1755], ["Ga", 0.1667, 0.1667, 0.1755], ["Ga", 0.3333, 0.5, 0.1755], ["Ga", 0.5, 0.8333, 0.1755], ["Ga", 0.5, 0.3333, 0.1755], ["Ga", 0.6667, 0.6667, 0.1755], ["Ga", 0.8333, 1.0, 0.1755], ["Ga", 0.6667, 0.1667, 0.1755], ["Ga", 0.8333, 0.5, 0.1755], ["Ga", 0.0, 0.8333, 0.1755], ["Ga", 1.0, 0.3333, 0.1755], ["N", 0.0, 0.5, 0.19], ["N", 0.1667, 0.8333, 0.19], ["N", 0.0, 0.0, 0.19], ["N", 0.1667, 0.3333, 0.19], ["N", 0.3333, 0.6667, 0.19], ["N", 0.3333, 0.1667, 0.19], ["N", 0.5, 0.5, 0.19], ["N", 0.6667, 0.8333, 0.19], ["N", 0.5, 0.0, 0.19], ["N", 0.6667, 0.3333, 0.19], ["N", 0.8333, 0.6667, 0.19], ["N", 0.8333, 0.1667, 0.19], ["Ga", 0.0, 0.5, 0.2341], ["Ga", 0.1667, 0.8333, 0.2341], ["Ga", 0.0, 0.0, 0.2341], ["Ga", 0.1667, 0.3333, 0.2341], ["Ga", 0.3333, 0.6667, 0.2341], ["Ga", 0.3333, 0.1667, 0.2341], ["Ga", 0.5, 0.5, 0.2341], ["Ga", 0.6667, 0.8333, 0.2341], ["Ga", 0.5, 0.0, 0.2341], ["Ga", 0.6667, 0.3333, 0.2341], ["Ga", 0.8333, 0.6667, 0.2341], ["Ga", 0.8333, 0.1667, 0.2341], ["N", 0.1667, 0.6667, 0.2485], ["N", 0.3333, 1.0, 0.2485], ["N", 0.1667, 0.1667, 0.2485], ["N", 0.3333, 0.5, 0.2485], ["N", 0.5, 0.8333, 0.2485], ["N", 0.5, 0.3333, 0.2485], ["N", 0.6667, 0.6667, 0.2485], ["N", 0.8333, 1.0, 0.2485], ["N", 0.6667, 0.1667, 0.2485], ["N", 0.8333, 0.5, 0.2485], ["N", 0.0, 0.8333, 0.2485], ["N", 1.0, 0.3333, 0.2485], ["H", 0.3333, 1.0, 0.2715], ["H", 0.1667, 0.1667, 0.2715], ["H", 0.3333, 0.5, 0.2715], ["H", 0.5, 0.8333, 0.2715], ["H", 0.6667, 0.6667, 0.2715], ["H", 0.6667, 0.1667, 0.2715], ["H", 0.8333, 0.5, 0.2715], ["H", 0.0, 0.8333, 0.2715], ["H", 1.0, 0.3333, 0.2715], ["Ti", 0.1799, 0.4565, 0.7582], ["Ti", 0.2537, 0.0077, 0.8195], ["Ti", 0.3231, 0.9015, 0.9293], ["O", 0.343, 0.1862, 0.9604], ["O", 0.8012, 0.1476, 0.9607], ["Ti", 0.5387, 0.878, 0.6958], ["Ti", 0.5927, 0.6452, 0.8687], ["O", 0.9939, 0.7369, 0.7778], ["Ti", 0.5269, 0.4737, 0.7652], ["N", 0.8547, 0.5594, 0.9054], ["O", 0.2205, 0.5383, 0.7177], ["O", 0.4377, 0.0685, 0.815], ["O", 0.388, 0.8763, 0.8547], ["N", 0.0065, 0.2815, 0.9135], ["Ti", 0.7601, 0.0152, 0.8719], ["O", 0.4778, 0.977, 0.9577], ["O", 0.8407, 0.4548, 0.7314], ["N", 0.3762, 0.6994, 0.6773], ["O", 0.6385, 0.6589, 0.9097], ["O", 0.1239, 0.8214, 0.834], ["O", 0.3203, 0.6141, 0.9604], ["Ti", 0.3047, 0.5051, 0.8298], ["O", 0.6408, 0.0697, 0.894], ["O", 0.153, 0.592, 0.7728], ["O", 0.0351, 0.684, 0.717], ["O", 0.8987, 0.1553, 0.8005], ["O", 0.8737, 0.0398, 0.7163], ["O", 0.1611, 0.3075, 0.9585], ["O", 0.2316, 0.4118, 0.7947], ["O", 0.4018, 0.5415, 0.7507], ["O", 0.9142, 0.5619, 0.8411], ["Ti", 0.8445, 0.8844, 0.6967], ["Ti", 0.836, 0.6152, 0.7128], ["O", 0.8198, 0.6813, 0.6752], ["Ti", 0.9027, 0.1087, 0.7556], ["O", 0.6571, 0.6695, 0.776], ["Ti", 0.8247, 0.8307, 0.9341], ["Ti", 0.1768, 0.6656, 0.6967], ["O", 0.8739, 0.4274, 0.7943], ["Ti", 0.739, 0.3855, 0.7633], ["O", 0.0174, 0.0429, 0.7663], ["Ti", 0.3371, 0.3008, 0.8716], ["O", 0.1343, 0.7549, 0.898], ["O", 0.4702, 0.155, 0.7246], ["O", 0.0094, 0.2969, 0.7509], ["Hf", 0.8575, 0.8172, 0.7774], ["N", 0.4985, 0.002, 0.6755], ["Hf", 0.462, 0.0231, 0.7649], ["N", 0.6455, 0.8196, 0.9548], ["N", 0.6611, 0.838, 0.8566], ["O", 0.5632, 0.728, 0.7178], ["Hf", 0.7788, 0.2324, 0.8166], ["O", 0.4941, 0.3561, 0.905], ["O", 0.6821, 0.3763, 0.9567], ["Hf", 0.5476, 0.7707, 0.7644], ["Hf", 0.6615, 0.0061, 0.9366], ["Hf", 0.9534, 0.723, 0.8712], ["N", 0.2528, 0.9849, 0.7753], ["Ti", 0.723, 0.4792, 0.8334], ["O", 0.1871, 0.1325, 0.809], ["Ti", 0.4773, 0.6264, 0.939], ["O", 0.9482, 0.1093, 0.8593], ["O", 0.3854, 0.0363, 0.9031], ["N", 0.2993, 0.8596, 0.7276], ["O", 0.2067, 0.8389, 0.6718], ["O", 0.6926, 0.8803, 0.6722], ["Hf", 0.0572, 0.6296, 0.8071], ["Ti", 0.0062, 0.0938, 0.8212], ["Ti", 0.2721, 0.7058, 0.8776], ["O", 0.749, 0.925, 0.7698], ["O", 0.1655, 0.8299, 0.9564], ["Ti", 0.9983, 0.6547, 0.934], ["O", 0.6605, 0.4586, 0.7933], ["Ti", 0.0503, 0.3442, 0.8733], ["N", 0.8401, 0.678, 0.9547], ["O", 0.2314, 0.2572, 0.7297], ["O", 0.485, 0.8847, 0.7905], ["Ti", 0.3709, 0.3264, 0.9359], ["O", 0.9207, 0.9096, 0.819], ["N", 0.5058, 0.4957, 0.9588], ["O", 0.3378, 0.1469, 0.8558], ["O", 0.2092, 0.2003, 0.908], ["O", 0.646, 0.3451, 0.6745], ["N", 0.2002, 0.3364, 0.8541], ["O", 0.0558, 0.5403, 0.6711], ["O", 0.4075, 0.6588, 0.8631], ["Ti", 0.1685, 0.1597, 0.6948], ["O", 0.9323, 0.8442, 0.9013], ["Ti", 0.5089, 0.8284, 0.8331], ["O", 0.9679, 0.9895, 0.9572], ["Ti", 0.4034, 0.5731, 0.7039], ["O", 0.1454, 0.5237, 0.8942], ["N", 0.3326, 0.1685, 0.6765], ["Ti", 0.6926, 0.5018, 0.93], ["O", 0.1452, 0.2838, 0.6727], ["O", 0.4031, 0.2861, 0.7735], ["N", 0.7419, 0.6355, 0.853], ["O", 0.0049, 0.9876, 0.6729], ["O", 0.1862, 0.5901, 0.8355], ["Hf", 0.5019, 0.0946, 0.8633], ["Ti", 0.0492, 0.158, 0.9293], ["O", 0.3802, 0.7838, 0.912], ["Ti", 0.1488, 0.4621, 0.9343], ["N", 0.8618, 0.7807, 0.7295], ["Ti", 0.5119, 0.3137, 0.7003], ["O", 0.9066, 0.3183, 0.8505], ["O", 0.1645, 0.0028, 0.7215], ["O", 0.8162, 0.9933, 0.9114], ["O", 0.3403, 0.4798, 0.9157], ["N", 0.0327, 0.5212, 0.9539], ["O", 0.4626, 0.464, 0.8493], ["O", 0.4644, 0.4751, 0.6781], ["N", 0.6155, 0.4592, 0.7315], ["O", 0.6489, 0.0476, 0.8379], ["Ti", 0.1348, 0.8475, 0.7427], ["O", 0.6499, 0.2921, 0.8455], ["Ti", 0.3423, 0.9987, 0.6961], ["Ti", 0.2315, 0.1438, 0.7642], ["O", 0.5597, 0.9417, 0.7356], ["O", 0.4655, 0.671, 0.8086], ["O", 0.6633, 0.1959, 0.7738]]}, "definitions": "The barrier for holes is the channel's valence edge less the insulator's, and that for electrons is the insulator's conduction edge less the channel's. By our own rule, the glass's valence edge passes over one filled level for every 20 anions, which in oxides usually puts it 0.2 to 0.7 eV under the highest, and with nitrogen can put it further. Its conduction edge passes over up to as many empty levels that are spread over fewer than ten atoms.", "run_times": ["r²SCAN and HSE06 on the channel's crystal (4 atoms): 11 s on 16 vCPUs (Intel Xeon).", "melt, quench and vibrations of the glass with PET-MAD, 6 runs (110 atoms): 1,026 to 2,282 s each on 4 vCPUs (AMD EPYC, Intel Xeon).", "r²SCAN relaxation of the glass in the DFT code, 6 runs (110 atoms): 289 to 811 s each on 16 vCPUs (AMD EPYC, Intel Xeon).", "levels of the glass in the DFT code, once with HSE06 and twice with dielectric-dependent PBE0, 6 runs (110 atoms): 410 to 953 s each on 16 vCPUs (AMD EPYC).", "melt and quench of the insulator on the channel with PET-MAD, 10 runs (289 atoms): 1,059 to 1,849 s each on 16 vCPUs (AMD EPYC, Intel Xeon).", "r²SCAN relaxation of the stack in the DFT code, 10 runs (379 atoms): 529 to 1,049 s each on 16 vCPUs (AMD EPYC, Intel Xeon)."]}